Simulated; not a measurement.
{"formula": "Pd2SnSi", "space_group": "P2_1/m", "property": "orbital make-up of the electronic states", "method": {"name": "r²SCAN, with Löwdin's projections of the states", "program": "our DFT code", "known_error": "In our tests on 61 crystals, our DFT code and VASP agreed within 0.05 eV on a centre and 1 point on a share nine times in ten, but another choice of orbitals often changes a share by 10 to 60% of itself, and typically moves a centre by 0.1 eV, or by 0.3 for an early metal's d and 0.7 for a metal's p."}, "notes": ["Our DFT code projects the states on free atoms' orbitals, made orthogonal by Löwdin's method, and our own script averages over energy, so counts and shares are approximate.", "A shell's centre is the mean energy of the middle 80% of its filled states, over all its element's atoms, and its marks are the means around their 10% and 90% points. Its count includes its share of the bonds, so a formally empty shell has one too.", "Energies are from the Fermi level, and states are counted down to −12 eV, or −17 for Sn 5s, Sn 5p and Si 3p. A shell may have gaps between its marks, so its centre is a mean and needn't be a level. Weight in a distant band can pull a mark far out, and the centre too.", "Densities of states are of both spins, and are converged to about 5%, except beside narrow peaks and in dips. Those at the Fermi level are averaged over about 0.1 eV, so beside a steep edge they take in its tail.", "The rest of the states lies in shells that aren't named, such as most elements' outer s, or in no orbital, as between the atoms. Most metals' empty p shells aren't projected on, so their neighbours' counts and shares take in part of that weight.", "These states are calculated without spin–orbit coupling, which would split Sn 5p.", "The remaining notes are on the crystal's structure and ground state.", "r²SCAN puts grey tin, the reference for Sn, about 0.1 eV per atom too far below white tin, the metal (against the real difference in Mehl et al., arXiv:2010.07168). So a metal's formation energy can be about 0.1 eV too high for each Sn atom, as our fit to measured intermetallics also finds, with a wide scatter. That changes its energy above the hull only where elemental Sn is a competing phase."], "values": {"filled_shells": {"Pd 4d": {"electrons_per_atom": 9.3, "centre_eV": -4.09, "lower_mark_eV": -5.9, "upper_mark_eV": -2.4}, "Sn 5s": {"electrons_per_atom": 1.5, "centre_eV": -7.62, "lower_mark_eV": -10.1, "upper_mark_eV": -2.1}, "Sn 5p": {"electrons_per_atom": 2.5, "centre_eV": -3.62, "lower_mark_eV": -7.5, "upper_mark_eV": -0.8}, "Si 3p": {"electrons_per_atom": 2.6, "centre_eV": -4.05, "lower_mark_eV": -7.0, "upper_mark_eV": -0.9}}, "states_at_the_fermi_level_per_eV_per_atom": 0.3, "mean_states_per_eV_per_atom_in_ranges_from_the_fermi_level": {"−1.5 to 0 eV": 0.35, "−0.3 to 0 eV": 0.3, "0 to 0.3 eV": 0.29, "0 to 1.5 eV": 0.33}, "shares_at_the_fermi_level_percent": {"Pd 4d": 29, "Si 3p": 26, "Sn 5p": 25, "Sn 5s": 7, "the rest": 13}, "states_at_the_fermi_level_per_eV_per_atom_of_its_element": {"Pd 4d": 0.17, "Sn 5s": 0.081, "Sn 5p": 0.3, "Si 3p": 0.31}}, "structure": {"cell": {"a": 5.802, "b": 3.678, "c": 6.506, "beta": 90.04}, "sites": [["Pd", "2e", 0.0078, 0.25, 0.2401], ["Pd", "2e", 0.4884, 0.25, 0.3284], ["Sn", "2e", 0.2981, 0.25, 0.9166], ["Si", "2e", 0.8015, 0.25, 0.5748]], "relaxed_in": "r²SCAN", "starting_structure": "a calculated one from the Open Quantum Materials Database"}, "ground_state": {"method": "r²SCAN", "program": "our DFT code", "energy_above_hull_meV_per_atom": 33, "magnetic_order": "none"}, "notes_on_the_results": {"notes": ["Within 1.5 eV of the Fermi level the density of states, per eV and atom and averaged over about 0.1 eV, is highest (0.49) at the lower end of that range. Within 1.5 eV of the Fermi level it is lowest (0.25) at −0.45 eV."]}, "run_times": {"this_property": ["Our DFT code, r²SCAN single point with density of states (8 atoms, 360 k-points, 2,160-point k-mesh for the density of states): 48 s on 16 vCPUs (Intel Xeon)."]}}